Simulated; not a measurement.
{"material": "amorphous Al₀.₈Y₀.₂O₁.₂₉N₀.₁₄ on 4H-SiC", "family": "amorphous insulators on GaN and silicon carbide", "design": {"channel": "4H-SiC", "host": "Al", "guest": "Y", "share": 0.2, "nitrogen": 0.1}, "what": "one cell of amorphous Al₀.₈Y₀.₂O₁.₂₉N₀.₁₄", "formula": "Al39Y10N7O63", "method": "Quenched from the melt with the learned potential PET-MAD, which also gave the vibrations, and relaxed with its cell in r²SCAN (our DFT code). The gap with vibrations is from one snapshot, so its difference from the gap at rest is noisy. A gap is at Γ. It passes over one filled level for every 20 anions, and up to as many empty ones that are spread over fewer than ten atoms. Our DFT code is version 0.2.0, and VASP is version 6.6.1, in our patched build r10. PET-MAD gives forces in two ways, as the gradient of its energy and by a quicker direct prediction, which needn't agree with it. This cell was quenched with the gradient, and the glasses in the method's own check against measurements with the direct forces. The optical permittivity is from r²SCAN in VASP.", "check_against_measurements": {"summary": "Barriers for holes were compared with 18 photoemission values from three groups, mostly of simple oxides on GaN. A change of insulator within one group's values was 0.63 eV off, against 1.03 eV for predicting no change, but among the metal oxides alone it was hardly better than predicting no change. Barriers for electrons failed the same check (1.6 eV off, no better than no change), and oxynitrides, the interface's own dipole and the other properties are unchecked.", "properties": {"barrier for holes": {"bar": "missed, with an error in a change of 0.63 eV, where 0.5 was allowed and predicting no change gives 1.03", "least_change_taken_as_resolved": "0.65 eV"}}, "failed": {"barrier for electrons": "an error in a change of 1.63 eV, against a bar of 0.50 and 1.60 for predicting no change"}}, "known_limit": "Against 12 measured cases on GaN and SiC, ten of this method's conduction edges were within about 0.8 eV, as often high as low. MgO's was about 3 eV too low, and that of an oxide of Al and Ti 1.5 eV too high. So a change in the barrier for electrons between insulators was no better than predicting none.", "caveats": ["By our own rule, a cell is partly crystallised if its cations' strongest Bragg peak is over half a perfect crystal's. Glassy ones have 0.15 to 0.4 of it, and some lie between.", "The hybrid's gaps of these glasses can miss those of real films by about 2 eV either way. Silica's is 9.9 eV against a measured 8.9 (Afanas'ev and Stesmans, 2000), and MgO's barriers on GaN are 2.3 eV for holes and 0.1 for electrons, against a measured 1.2 and 2.8 (Supardan and colleagues, 2019)."], "quench_ps": 13.8, "partly_crystallised": false, "density_g_cm3": 3.469, "optical_permittivity_zz": 3.065, "gap_ev": {"r2scan": 3.817, "hse06": 4.695, "dielectric_dependent_pbe0": 6.089, "dielectric_dependent_pbe0_with_vibrations": 5.752}, "cations": {"Al": {"anions_around": 4.231, "median_bond_angstrom": 1.792}, "Y": {"anions_around": 7.4, "median_bond_angstrom": 2.375}}, "largest_force_left_ev_angstrom": 0.035, "structure_from_learned_potential": {"lattice_angstrom": [[11.358, 0.0, 0.0], [0.0, 11.358, 0.0], [0.0, 0.0, 11.358]], "sites_fractional": [["O", 0.5561, 0.0927, 0.2376], ["O", 0.2977, 0.1472, 0.6658], ["Y", 0.0247, 0.7316, 0.4299], ["O", 0.8599, 0.7946, 0.6493], ["Al", 0.4006, 0.5034, 0.9124], ["Al", 0.1021, 0.4372, 0.3105], ["Al", 0.9279, 0.7191, 0.9218], ["Al", 0.0978, 0.0187, 0.4748], ["O", 0.3187, 0.2454, 0.4657], ["Y", 0.4197, 0.3979, 0.3905], ["O", 0.0832, 0.1569, 0.5624], ["Al", 0.7825, 0.3002, 0.7534], ["Y", 0.4989, 0.9003, 0.1916], ["O", 0.6336, 0.2912, 0.1043], ["Al", 0.2067, 0.2509, 0.5773], ["Al", 0.5016, 0.7123, 0.3969], ["Al", 0.6741, 0.3568, 0.4898], ["O", 0.4707, 0.1585, 0.9932], ["O", 0.4, 0.9497, 0.6485], ["Al", 0.6509, 0.6246, 0.8494], ["O", 0.4343, 0.5855, 0.3349], ["Al", 0.3182, 0.6884, 0.0738], ["O", 0.7095, 0.2633, 0.8833], ["Al", 0.5505, 0.9849, 0.6302], ["O", 0.1929, 0.8804, 0.7219], ["O", 0.5947, 0.0325, 0.7723], ["Al", 0.5388, 0.5659, 0.5977], ["Y", 0.2314, 0.1669, 0.2681], ["O", 0.4904, 0.62, 0.8747], ["O", 0.8394, 0.8616, 0.3821], ["O", 0.7029, 0.841, 0.1684], ["O", 0.4698, 0.9297, 0.9768], ["O", 0.2483, 0.4753, 0.2812], ["Al", 0.0109, 0.0448, 0.0801], ["O", 0.4148, 0.4732, 0.5979], ["O", 0.8691, 0.0157, 0.1624], ["O", 0.9566, 0.9784, 0.7559], ["O", 0.0453, 0.7473, 0.8247], ["O", 0.8907, 0.4209, 0.7958], ["Al", 0.6057, 0.132, 0.3792], ["Al", 0.0144, 0.8498, 0.6916], ["Al", 0.303, 0.9438, 0.0079], ["Y", 0.3067, 0.7868, 0.5632], ["Al", 0.7732, 0.7543, 0.2736], ["N", 0.1666, 0.4002, 0.6258], ["O", 0.4838, 0.7023, 0.5521], ["O", 0.2897, 0.4419, 0.8263], ["O", 0.6529, 0.5794, 0.699], ["Al", 0.2045, 0.7509, 0.816], ["N", 0.3827, 0.2929, 0.2095], ["Al", 0.7789, 0.9211, 0.0656], ["Al", 0.3635, 0.0983, 0.5181], ["Y", 0.2952, 0.2524, 0.8962], ["O", 0.6991, 0.3202, 0.6312], ["O", 0.9016, 0.2108, 0.716], ["O", 0.7899, 0.5927, 0.2468], ["O", 0.6196, 0.5047, 0.4703], ["O", 0.5737, 0.28, 0.4059], ["Al", 0.933, 0.5824, 0.174], ["Al", 0.7576, 0.5381, 0.3894], ["O", 0.8192, 0.6375, 0.8445], ["Al", 0.5015, 0.2086, 0.1408], ["O", 0.6666, 0.8928, 0.5958], ["Al", 0.0173, 0.3356, 0.7169], ["O", 0.0194, 0.4511, 0.1822], ["O", 0.0931, 0.2942, 0.359], ["O", 0.3437, 0.5331, 0.0535], ["O", 0.9477, 0.4029, 0.5858], ["O", 0.0572, 0.1802, 0.1416], ["Al", 0.8513, 0.4849, 0.9361], ["O", 0.8203, 0.6492, 0.4793], ["N", 0.2092, 0.699, 0.1848], ["O", 0.7987, 0.3882, 0.4018], ["Al", 0.2839, 0.0062, 0.7407], ["Al", 0.5538, 0.0489, 0.9232], ["O", 0.6516, 0.747, 0.379], ["O", 0.6923, 0.4941, 0.9465], ["Al", 0.7584, 0.7991, 0.5119], ["O", 0.4711, 0.3697, 0.9236], ["O", 0.2663, 0.6532, 0.7093], ["N", 0.2994, 0.7829, 0.9401], ["O", 0.1004, 0.235, 0.8127], ["O", 0.2133, 0.6664, 0.4485], ["Al", 0.2699, 0.912, 0.3078], ["Al", 0.9889, 0.1189, 0.8084], ["O", 0.115, 0.8741, 0.3176], ["Al", 0.8586, 0.008, 0.3254], ["Al", 0.2879, 0.645, 0.3139], ["Al", 0.6149, 0.3589, 0.9647], ["Al", 0.0671, 0.4995, 0.546], ["O", 0.0835, 0.9127, 0.0675], ["N", 0.2534, 0.0248, 0.4274], ["O", 0.6279, 0.7827, 0.8704], ["Y", 0.7932, 0.1944, 0.0493], ["Al", 0.3008, 0.4136, 0.1421], ["O", 0.9045, 0.3535, 0.0168], ["O", 0.0605, 0.8848, 0.5456], ["Al", 0.0439, 0.3271, 0.083], ["O", 0.955, 0.731, 0.22], ["N", 0.3935, 0.8182, 0.3496], ["O", 0.9867, 0.0691, 0.3781], ["O", 0.6953, 0.0271, 0.9897], ["O", 0.0279, 0.5328, 0.3989], ["Al", 0.4809, 0.7723, 0.9382], ["Y", 0.9323, 0.2436, 0.4561], ["O", 0.7597, 0.1124, 0.3841], ["O", 0.9407, 0.1034, 0.9546], ["O", 0.1956, 0.3413, 0.0476], ["Al", 0.2852, 0.4981, 0.6835], ["O", 0.4679, 0.7358, 0.0936], ["O", 0.5205, 0.0743, 0.5022], ["Al", 0.0935, 0.8065, 0.1793], ["Y", 0.7575, 0.905, 0.7841], ["Y", 0.8542, 0.5827, 0.6628], ["O", 0.8563, 0.8473, 0.9591], ["O", 0.0313, 0.6346, 0.6091], ["O", 0.2732, 0.0475, 0.889], ["O", 0.9342, 0.5957, 0.0197], ["N", 0.308, 0.9904, 0.1666]]}, "structure_after_r2scan": {"lattice_angstrom": [[11.304, 0.061, 0.194], [0.061, 11.301, 0.022], [0.194, 0.022, 11.421]], "sites_fractional": [["O", 0.5552, 0.0913, 0.2387], ["O", 0.2999, 0.1448, 0.6675], ["Y", 0.0257, 0.7338, 0.4299], ["O", 0.8601, 0.7945, 0.6482], ["Al", 0.3983, 0.502, 0.9086], ["Al", 0.101, 0.4402, 0.3087], ["Al", 0.9232, 0.7171, 0.9195], ["Al", 0.099, 0.0202, 0.4806], ["O", 0.3179, 0.2429, 0.4672], ["Y", 0.4171, 0.3971, 0.389], ["O", 0.0862, 0.1587, 0.5644], ["Al", 0.7823, 0.2994, 0.7507], ["Y", 0.4965, 0.8987, 0.1833], ["O", 0.6295, 0.2916, 0.1025], ["Al", 0.2091, 0.2505, 0.5845], ["Al", 0.504, 0.7104, 0.3961], ["Al", 0.6738, 0.3552, 0.4878], ["O", 0.4685, 0.1591, 0.9955], ["O", 0.4027, 0.9454, 0.6538], ["Al", 0.6481, 0.6242, 0.8483], ["O", 0.4389, 0.5832, 0.3348], ["Al", 0.3171, 0.6852, 0.0719], ["O", 0.7114, 0.2618, 0.883], ["Al", 0.5513, 0.987, 0.6331], ["O", 0.1922, 0.882, 0.7247], ["O", 0.5947, 0.0345, 0.7737], ["Al", 0.5391, 0.5664, 0.5986], ["Y", 0.2291, 0.1659, 0.2702], ["O", 0.4864, 0.6203, 0.8709], ["O", 0.8421, 0.8624, 0.3816], ["O", 0.7019, 0.8409, 0.1702], ["O", 0.4639, 0.9302, 0.9755], ["O", 0.249, 0.4768, 0.281], ["Al", 0.0128, 0.0466, 0.0764], ["O", 0.4171, 0.4711, 0.6003], ["O", 0.8728, 0.0126, 0.1624], ["O", 0.9543, 0.9776, 0.7529], ["O", 0.0439, 0.7458, 0.8243], ["O", 0.8892, 0.4198, 0.7962], ["Al", 0.6056, 0.1315, 0.3773], ["Al", 0.0143, 0.8458, 0.6914], ["Al", 0.2876, 0.9423, 0.0126], ["Y", 0.3033, 0.7889, 0.5621], ["Al", 0.7755, 0.7576, 0.2741], ["N", 0.1676, 0.402, 0.6274], ["O", 0.4814, 0.7018, 0.5502], ["O", 0.2859, 0.4421, 0.8276], ["O", 0.6523, 0.5794, 0.6981], ["Al", 0.2037, 0.7514, 0.8174], ["N", 0.3807, 0.2913, 0.2119], ["Al", 0.7791, 0.9222, 0.0671], ["Al", 0.3639, 0.0962, 0.5184], ["Y", 0.2961, 0.2517, 0.8969], ["O", 0.7047, 0.3143, 0.6263], ["O", 0.9046, 0.2111, 0.7135], ["O", 0.7935, 0.5955, 0.2496], ["O", 0.6242, 0.5058, 0.4722], ["O", 0.5738, 0.2808, 0.4054], ["Al", 0.9343, 0.5868, 0.1697], ["Al", 0.7639, 0.538, 0.3914], ["O", 0.8165, 0.6376, 0.8439], ["Al", 0.4999, 0.2056, 0.1416], ["O", 0.6686, 0.8945, 0.5977], ["Al", 0.0179, 0.3376, 0.7164], ["O", 0.0206, 0.4555, 0.1815], ["O", 0.0905, 0.2962, 0.3562], ["O", 0.3422, 0.5299, 0.0509], ["O", 0.9506, 0.4066, 0.5865], ["O", 0.0512, 0.1809, 0.1416], ["Al", 0.848, 0.4836, 0.9365], ["O", 0.8229, 0.6496, 0.4802], ["N", 0.2095, 0.6985, 0.187], ["O", 0.8026, 0.3861, 0.4001], ["Al", 0.285, 0.0047, 0.7454], ["Al", 0.5523, 0.048, 0.9251], ["O", 0.654, 0.7492, 0.3833], ["O", 0.6879, 0.4933, 0.9454], ["Al", 0.7579, 0.7991, 0.5112], ["O", 0.4705, 0.3677, 0.9165], ["O", 0.2658, 0.6538, 0.7094], ["N", 0.296, 0.7822, 0.9406], ["O", 0.101, 0.2349, 0.8089], ["O", 0.2144, 0.6648, 0.4497], ["Al", 0.2697, 0.9121, 0.3091], ["Al", 0.99, 0.1176, 0.8048], ["O", 0.114, 0.8767, 0.3154], ["Al", 0.8639, 0.0095, 0.3261], ["Al", 0.294, 0.6506, 0.3139], ["Al", 0.6118, 0.3569, 0.963], ["Al", 0.0719, 0.5034, 0.5455], ["O", 0.1003, 0.9196, 0.0647], ["N", 0.2565, 0.0188, 0.4322], ["O", 0.6258, 0.7826, 0.8689], ["Y", 0.7923, 0.1952, 0.0493], ["Al", 0.3005, 0.412, 0.1431], ["O", 0.9036, 0.3549, 0.0193], ["O", 0.0663, 0.8825, 0.5471], ["Al", 0.042, 0.3288, 0.0855], ["O", 0.9549, 0.737, 0.2116], ["N", 0.391, 0.8112, 0.3439], ["O", 0.9884, 0.0693, 0.3851], ["O", 0.6924, 0.0274, 0.9935], ["O", 0.0286, 0.5357, 0.4009], ["Al", 0.476, 0.774, 0.9344], ["Y", 0.9323, 0.2454, 0.4633], ["O", 0.7596, 0.1128, 0.381], ["O", 0.9426, 0.1019, 0.9525], ["O", 0.1965, 0.3384, 0.0512], ["Al", 0.2848, 0.4981, 0.6852], ["O", 0.4655, 0.7335, 0.0885], ["O", 0.5211, 0.0728, 0.5028], ["Al", 0.0969, 0.8099, 0.178], ["Y", 0.7571, 0.905, 0.7827], ["Y", 0.854, 0.5824, 0.6623], ["O", 0.856, 0.8479, 0.9585], ["O", 0.0324, 0.6381, 0.6099], ["O", 0.2682, 0.0481, 0.8923], ["O", 0.9309, 0.594, 0.0166], ["N", 0.3076, 0.9919, 0.1693]]}, "run_times": ["r²SCAN and HSE06 on the channel's crystal in our DFT code (8 atoms): 8 s on 16 vCPUs (Intel Xeon).", "melt and quench of the insulator on the channel with PET-MAD, 10 runs (289 atoms): 666 to 1,833 s each on 16 vCPUs (AMD EPYC, Intel Xeon).", "r²SCAN relaxation of the stack in our DFT code, 10 runs (385 atoms): 175 to 347 s each on 16 vCPUs (Intel Xeon).", "melt, quench and vibrations of the glass with PET-MAD, on its energy's gradient, 6 runs (119 atoms): 2,764 to 5,544 s each on 4 vCPUs (AMD EPYC, Intel Xeon).", "r²SCAN relaxation of the glass in our DFT code, 6 runs (119 atoms): 81 to 229 s each on 16 vCPUs (AMD EPYC, Intel Xeon).", "levels of the glass in our DFT code, once with HSE06 and twice with dielectric-dependent PBE0, 6 runs (119 atoms): 150 to 513 s each on 16 vCPUs (AMD EPYC, Intel Xeon)."]}